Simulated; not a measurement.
{"formula": "NaInSn2I6", "space_group": "R3", "property": "relaxed structure and formation energy", "method": {"name": "r²SCAN+rVV10", "program": "our DFT code"}, "notes": ["A learned potential took the relaxation's first steps, and DFT finished it. No distortion of lower symmetry was looked for, except any that an order of spins or orbitals brings, so the crystal may be unstable against one.", "The values with spin–orbit coupling rest on a further run, with no atom moved. All the others leave it out. In our tests on six compounds, our DFT code and VASP differed by 0.01 eV per atom on average in the coupling's effect on the formation energy.", "The hull is built from a list of measured and predicted phases of these elements, in the same method. Most of those were relaxed by a learned potential and then loosely by DFT, which in a few left the potential's cell as it was.", "A label such as Sn1 counts that element's sites, in the structure's order.", "The formation energy is relative to bcc Na, fcc In, grey Sn and solid I₂.", "Our list of phases has no other structure of this formula, so none was compared.", "The gap of a halide in r²SCAN+rVV10 is typically 25 to 35% too narrow, by our tests.", "With spin–orbit coupling a gap in r²SCAN+rVV10 is usually too narrow, so it needn't be nearer the real one than the gap without."], "values": {"formation_energy_eV_per_atom": -0.662, "energy_above_hull_meV_per_atom": 51, "cohesive_energy_eV_per_atom": 2.6, "band_gap_eV": 1.41, "gap_is_direct": false, "least_direct_gap_eV": 1.43, "density_g_per_cm3": 4.57, "volume_Å3_per_atom": 41.34, "magnetic_order": "none", "formation_energy_with_spin_orbit_eV_per_atom": -0.644, "band_gap_with_spin_orbit_eV": 1.12, "least_direct_gap_with_spin_orbit_eV": 1.12, "dimensions_of_bonding": 3, "is_polar": true, "nearest_neighbours_Å": {"Sn–I": 3.08, "Na–I": 3.18, "In–I": 3.38}, "neighbours": {"Na": "6 I (3 at 3.18 and 3 at 3.24 Å) [NaI₆ octahedron, angles 83 to 100°]", "In": "6 I (3 at 3.38 and 3 at 3.50 Å) [InI₆ octahedron, angles 81 to 103°]", "Sn1": "6 I (3 at 3.11 and 3 at 3.23 Å) [SnI₆ octahedron, angles 83 to 94°]", "Sn2": "6 I (3 at 3.08 and 3 at 3.25 Å) [SnI₆ octahedron, angles 86 to 93°]", "I1": "2 Sn at 3.11 and 3.25 Å, 1 Na at 3.18 Å and 1 In at 3.50 Å", "I2": "2 Sn at 3.08 and 3.23 Å, 1 Na at 3.24 Å and 1 In at 3.38 Å"}, "lowest_mixture_of_other_formulas": [{"formula": "SnI2", "space_group": "P3m1", "share_of_atoms": 0.6, "formation_energy_eV_per_atom": -0.523, "structure_is_by_analogy": true}, {"formula": "InI", "space_group": "Cmcm", "share_of_atoms": 0.2, "formation_energy_eV_per_atom": -0.522, "structure_is_from": "the Materials Project"}, {"formula": "NaI", "space_group": "Fm-3m", "share_of_atoms": 0.2, "formation_energy_eV_per_atom": -1.472, "structure_is_from": "the Materials Project"}], "energy_above_that_mixture_meV_per_atom": 51}, "structure": {"cell": {"a": 8.06, "c": 22.04}, "sites": [["Na", "3a", 0, 0, 0], ["In", "3a", 0, 0, 0.4938], ["Sn", "3a", 0, 0, 0.1899], ["Sn", "3a", 0, 0, 0.685], ["I", "9b", 0.0151, 0.3336, 0.2652], ["I", "9b", 0.0508, 0.7095, 0.762]], "relaxed_in": "r²SCAN+rVV10", "before_relaxation": {"source": "a calculated one from the Alexandria database", "space_group": "R3", "cell": {"a": 8.255, "c": 22.199}, "sites": [["Na", "3a", 0, 0, 0], ["In", "3a", 0, 0, 0.495], ["Sn", "3a", 0, 0, 0.1913], ["Sn", "3a", 0, 0, 0.6886], ["I", "9b", 0.0297, 0.3419, 0.2693], ["I", "9b", 0.0597, 0.7124, 0.7664]]}}, "notes_on_the_results": {"notes": ["Through its 6 I, Na shares a face with 1 Sn, edges with 3 Sn, and corners with 6 In and 3 Sn. Through its 6 I, In shares a face with 1 Sn, edges with 3 Sn, and corners with 6 Na and 3 Sn. Through its 6 I, Sn1 shares a face with 1 Na, edges with 3 In, and corners with 3 Na and 6 Sn (Sn–I–Sn 135 to 144°). Through its 6 I, Sn2 shares a face with 1 In, edges with 3 Na, and corners with 3 In and 6 Sn (Sn–I–Sn 135 to 144°).", "No moments survive from a start with parallel spins.", "The band gap is indirect, from Γ to a point near k = (0, 0, 0.2). At their nearest, the two edges' k-points lie 0.06 Å⁻¹ apart. The least direct gap lies at a point near k = (0, 0, 0.05). Here k is in the reciprocal axes of the conventional cell."], "on_the_method": {"known_error": "On compounds with a large volume per atom in our tests, it missed measured formation enthalpies by 0.06 eV per atom and volumes by 1.7% on average. Its competing phases and elements may have used any of our builds. Put on one zero, their energies agreed within 0.13 meV per atom in nine of ten, but about one magnetic run in fifty ended in another state."}}, "run_times": {"relaxation_and_ground_state": ["The learned potential PET-MAD, first guess at the structure, which DFT may not use (10 atoms): 12 s on 4 vCPUs (Intel Xeon).", "Our DFT code, r²SCAN+rVV10 single point, 2 runs (10 atoms): 12 s (16 k-points) and 20 s (3×3×3 k-mesh, spin-polarised) on 4 vCPUs (Intel Xeon).", "Our DFT code, r²SCAN+rVV10 relaxation, 2 runs (10 atoms): 10 s (100 k-points, 2 steps) and 18 s (3×3×3 k-mesh, 9 steps) on 16 vCPUs (Intel Xeon).", "Our DFT code, r²SCAN+rVV10 single point with band energies (10 atoms, 25 k-points, bands at 43 k-points): 13 s on 16 vCPUs (Intel Xeon).", "Our DFT code, r²SCAN+rVV10 single point with band energies, 3 runs (10 atoms, 25 k-points): from 13 s to 19 s (both of those: bands at 7 k-points) on 4 vCPUs (Intel Xeon), summing to 47 s.", "Our DFT code, r²SCAN+rVV10+SOC single point with band energies, 2 runs (10 atoms, 16 k-points): 20 s (with a search for the band edges over many further k-points) and 29 s (bands at 10 k-points) on 16 vCPUs (Intel Xeon).", "Together these used 30 vCPU-minutes."]}}